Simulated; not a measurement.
{"formula": "Bi5O7(NO3)", "space_group": "P2_1/c", "property": "point defect", "of": {"defect": "La on Bi's site", "site": ["Bi", "4e", 0.3476, 0.6879, 0.905]}, "method": {"name": "DD-RSH-CAM supercell at one k-point, with the atoms held where r²SCAN left them after a search in PBEsol, and corrected for its size", "program": "VASP 6.6.1, with our DFT code for the band gap and the permittivities, and pydefect 0.10.1 for the correction"}, "notes": ["The exact exchange is cut off at 8.0 Å, the radius of a sphere of the supercell's volume, but the nearest images lie only 8.7 Å apart. A bond's or an ion's electrons spread over an Å or two, so they partly exchange with their own copies, which lowers the valence band, and can put a level in DD-RSH-CAM too high in the gap by perhaps 0.2 eV.", "An electron that might trap itself beside it wasn't sought."], "caution": "Some of these results are doubtful; see the notes after them.", "values": {"stable_charges": null, "transition_levels": null}, "structure": {"cell": {"a": 8.644, "b": 23.362, "c": 5.559, "beta": 108.34}, "sites": [["Bi", "4e", 0.0013, 0.2014, 0.1984], ["Bi", "4e", 0.3018, 0.5613, 0.4132], ["Bi", "4e", 0.3476, 0.6879, 0.905], ["Bi", "4e", 0.3478, 0.189, 0.8778], ["Bi", "4e", 0.3622, 0.0615, 0.4013], ["N", "4e", 0.0035, 0.0741, 0.6867], ["O", "4e", 0.0692, 0.6105, 0.9789], ["O", "4e", 0.0685, 0.5302, 0.7821], ["O", "4e", 0.145, 0.7453, 0.6602], ["O", "4e", 0.1496, 0.083, 0.8171], ["O", "4e", 0.1596, 0.234, 0.6006], ["O", "4e", 0.2525, 0.641, 0.529], ["O", "4e", 0.3986, 0.1455, 0.5705], ["O", "4e", 0.4579, 0.5291, 0.7729], ["O", "4e", 0.4805, 0.7427, 0.7164], ["O", "4e", 0.4877, 0.5968, 0.2937]], "relaxed_in": "r²SCAN", "starting_structure": "a measured one from the Crystallography Open Database"}, "ground_state": {"method": "r²SCAN", "program": "our DFT code", "energy_above_hull_meV_per_atom": 0, "magnetic_order": "none"}, "notes_on_the_results": {"notes": ["Charges from +2 to −2 were calculated, in a supercell of 128 atoms whose images lie 8.7 Å apart. There, at one mean-value k-point, away from Γ, VASP relaxed 19 defect structures with PBEsol, and then, with r²SCAN, the best at each charge that the defect held. A relaxation stops, often at its first step in the second functional, once it is predicted to gain under 4 meV more in the first or 8 meV in the second, and that gain is counted. One that runs out of steps may have up to 50 meV left. The size correction (after Kumagai and Oba) uses a static permittivity of 18 to 24 by axis. Of three sites it is on the one that is lowest at a charge of 0, by 0.17 and 0.61 eV in PBEsol. Its other charges were started only there, and on another site its levels may differ. Of the five sites that Bi has, only three were calculated.", "VASP then ran DD-RSH-CAM on four of the defect's structures and on the perfect cell, with the atoms held. Those are the states that were stable in r²SCAN or might become so, with any other spin that lay lowest in PBEsol but that neither of the two could hold, and the hybrid hasn't tested any other charge. The valence-band top is the perfect cell's highest level, moved by r²SCAN's step from its k-point to the true top, and the gap of 5.0 eV is DD-RSH-CAM's by our DFT code. These values leave out spin–orbit coupling, which narrows the ground state's gap by 0.06 eV. DD-RSH-CAM's share of exact exchange falls from 100% at short range to 22% at long range, which is the inverse of the crystal's electronic permittivity, and is half way between at 0.4 Å.", "Its levels in DD-RSH-CAM aren't settled, since the exact exchange reaches too far for a supercell of this shape.", "Counting from the valence-band top, the study from r²SCAN's energies, in HSE06's gap of 3.9 eV, has (+1/0) at 0.76 eV. That puts (+1/0) 3.15 eV below HSE06's conduction-band bottom. That study's energy at a charge of +1 isn't plain r²SCAN's, whose self-interaction tends to spread a carrier. The trapped hole's energy is taken from its orbital, as calculated in the same structure without that carrier. Not all of that study's levels are settled.", "These further numbers aren't settled. By DD-RSH-CAM's own states, at +2, +1 and 0, (+2/+1) lies 0.74 eV above the valence-band top, and (+1/0) lies 1.32 eV above the valence-band top.", "The remaining notes are on the crystal's structure and ground state.", "Without spin–orbit coupling, a wide gap in r²SCAN of an oxide of Bi is typically within about 10% of the measured edge of absorption."], "on_the_method": {"known_error": "This sort of defect wasn't checked systematically, but donors' levels deeper than 0.1 eV were 0.4 eV from measured ones on average, and anion vacancies' 0.2 eV."}}, "run_times": {"this_property": ["Our DFT code, r²SCAN DFPT permittivity and Born charges with their ground state (64 atoms, 12 k-points, further k-points of its own for the field's response): 2.0 min on 16 vCPUs (AMD EPYC).", "Our DFT code, RPA@r²SCAN dielectric matrix at one q-point with its ground state (64 atoms, 2 k-points, 4,445 empty bands, 100 eV screening cutoff): 15 min on 16 vCPUs (AMD EPYC).", "Our DFT code, DD-RSH-CAM single point (64 atoms, 6 k-points): 4.7 min on 32 vCPUs (Intel Xeon).", "Our DFT code, DD-RSH-CAM's screened stand-in single point with band energies (64 atoms, 6 k-points, bands at 1 k-point): 4.9 min on 32 vCPUs (AMD EPYC).", "Our DFT code, r²SCAN single point, 2 runs (64 atoms): 11 s (12 k-points) and 36 s (40 k-points) on 16 vCPUs (AMD EPYC).", "Our DFT code, HSE06 single point with band energies (64 atoms, 6 k-points, bands at 1 k-point): 5.1 min on 32 vCPUs (AMD EPYC).", "Our DFT code, r²SCAN single point with band energies (64 atoms, 20 k-points, bands at 4 k-points): 26 s on 16 vCPUs (AMD EPYC).", "Our DFT code, r²SCAN DFPT Γ-point phonons, permittivity and Born charges with their ground state (64 atoms, 12 k-points, further k-points of its own for the field's response): 8.8 min on 16 vCPUs (AMD EPYC).", "Our DFT code, r²SCAN DFPT Γ-point phonons with their ground state (64 atoms, 40 k-points): 58 min on 16 vCPUs (AMD EPYC).", "pydefect, finite-size charge corrections, 25 runs: 2 to 11 s each on 4 vCPUs, summing to 96 s.", "Its runs, timed or not, include those on the perfect crystal, and the semilocal search for the defect's structures."]}}